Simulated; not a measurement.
{"formula": "BaZn2(BO3)2", "space_group": "P2_12_12_1", "property": "relaxed structure and formation energy", "method": {"name": "r²SCAN", "program": "dft", "known_error": "On oxides and halides in our tests, it missed measured formation enthalpies by 0.07 eV per atom and volumes by 1% on average. Its competing phases and elements may have used any of our builds. Put on one zero, their energies agreed within 0.13 meV per atom in nine of ten, but about one magnetic run in fifty ended in another state."}, "notes": ["A learned potential took the relaxation's first steps, and DFT finished it. No distortion of lower symmetry was looked for, except any that an order of spins or orbitals brings, so the crystal may be unstable against one.", "The hull is built from a list of measured and predicted phases of these elements, in the same method. Most of those were relaxed by a learned potential and then loosely by DFT, which in a few left the potential's cell as it was.", "A label such as Zn1 counts that element's sites, in the structure's order.", "The formation energy is relative to bcc Ba, hcp Zn, α-rhombohedral B and O₂ molecules.", "Our list of phases has no other structure of this formula, so none was compared.", "The gap in r²SCAN is typically 20 to 30% too narrow, by our tests."], "structure": {"cell": {"a": 4.922, "b": 9.307, "c": 12.131}, "sites": [["Ba", "4a", 0.0306, 0.1047, 0.271], ["Zn", "4a", 0.0473, 0.1302, 0.6052], ["Zn", "4a", 0.0497, 0.3417, 0.0314], ["B", "4a", 0.0303, 0.166, 0.8337], ["B", "4a", 0.0598, 0.4105, 0.5067], ["O", "4a", 0.0372, 0.8342, 0.9054], ["O", "4a", 0.0867, 0.9386, 0.0861], ["O", "4a", 0.0997, 0.5932, 0.748], ["O", "4a", 0.1219, 0.7495, 0.5926], ["O", "4a", 0.1692, 0.5394, 0.0128], ["O", "4a", 0.1922, 0.8335, 0.3425]], "relaxed_in": "r²SCAN", "before_relaxation": {"source": "a measured one from the Crystallography Open Database", "space_group": "P2_12_12_1", "cell": {"a": 4.926, "b": 9.305, "c": 12.128}, "sites": [["Ba", "4a", 0.031, 0.1039, 0.2711], ["Zn", "4a", 0.0452, 0.1306, 0.6051], ["Zn", "4a", 0.0526, 0.3412, 0.0314], ["B", "4a", 0.036, 0.1663, 0.8331], ["B", "4a", 0.058, 0.4098, 0.5059], ["O", "4a", 0.04, 0.8335, 0.9068], ["O", "4a", 0.086, 0.9347, 0.0872], ["O", "4a", 0.095, 0.5931, 0.7475], ["O", "4a", 0.12, 0.7513, 0.5939], ["O", "4a", 0.173, 0.5398, 0.0113], ["O", "4a", 0.192, 0.8317, 0.3431]]}}, "values": {"formation_energy_eV_per_atom": -2.437, "energy_above_hull_meV_per_atom": 5, "cohesive_energy_eV_per_atom": 5.56, "band_gap_eV": 3.96, "gap_is_direct": false, "least_direct_gap_eV": 4.06, "density_g_per_cm3": 4.61, "volume_Å3_per_atom": 12.63, "magnetic_order": "none", "dimensions_of_bonding": 3, "is_polar": false, "nearest_neighbours_Å": {"B–O": 1.36, "Zn–O": 1.93, "Ba–O": 2.74}, "neighbours": {"Ba": "10 O at 2.74 to 3.36 Å [1 more O at 3.60 Å]", "Zn1 and Zn2": "4 O at 1.93 to 1.97 Å [ZnO₄ tetrahedron, angles 99 to 121°]", "B1 and B2": "3 O at 1.36 to 1.41 Å", "O1": "1 B at 1.37 Å, 1 Zn at 1.95 Å (B–O–Zn 119°) and 2 Ba at 2.74 and 3.29 Å", "O2 and O3": "1 B at 1.36 Å, 1 Zn at 1.93 to 1.95 Å (B–O–Zn 114 to 122°) and 1 Ba at 2.74 to 2.82 Å", "O4 and O5": "1 B at 1.40 to 1.41 Å, 2 Zn at 1.93 to 1.97 Å and 1 Ba at 2.87 to 3.07 Å", "O6": "1 B at 1.37 Å, 1 Zn at 1.94 Å (B–O–Zn 132°) and 2 Ba at 2.76 and 2.78 Å"}, "shortest_distances_of_other_pairs_Å": {"Zn–Zn": 3.09, "Ba–B": 3.41, "Ba–Zn": 3.45}, "lowest_mixture_of_other_formulas": [{"formula": "BaB2O4", "space_group": "P2_1/c", "share_of_atoms": 0.636, "formation_energy_eV_per_atom": -2.903, "structure_is_from": "our own calculations"}, {"formula": "ZnO", "space_group": "P6_3mc", "share_of_atoms": 0.364, "formation_energy_eV_per_atom": -1.636, "structure_is_from": "the Materials Project"}], "energy_above_that_mixture_meV_per_atom": 5}, "measured": ["Measured at an unlisted temperature: a = 4.926 Å, b = 9.305 Å and c = 12.128 Å (Smith and Keszler, Journal of Solid State Chemistry, 1992; COD 1511004). The relaxed volume is the same. In the measured cell, the relaxed fractional coordinates put every atom within 0.04 Å of its measured place.", "Measured: volume 12.63 Å³/atom (diffraction)."], "notes_on_the_results": {"notes": ["Through its 10 O, Ba shares edges with 4 Ba, 4 Zn and 3 B, and corners with 2 Ba, 4 Zn and 4 B. Through its 4 O, Zn1 shares edges with 2 Ba, and corners with 3 Ba, 1 Zn (Zn–O–Zn 109°) and 4 B. Through its 4 O, Zn2 shares edges with 2 Ba, and corners with 1 Ba, 3 Zn (Zn–O–Zn 105 to 109°) and 4 B. Through its 3 O, B1 shares edges with 2 Ba, and corners with 2 Ba and 4 Zn. Through its 3 O, B2 shares an edge with 1 Ba, and corners with 2 Ba and 4 Zn.", "The BaB₂O₄ in the mixture lies 8 meV per atom below a measured form, which is in space group R3c (COD 2015570).", "The relaxed crystal is itself among the listed phases, one from the Materials Project, and the Materials Project or the COD lists a sample in its space group.", "No moments survive from a start with parallel spins.", "The band gap is indirect, from a point near k = (0.42, 0.06, 0.17) to Γ. The least direct gap lies at Γ. Here k is in the reciprocal axes of the conventional cell."]}, "run_times": {"relaxation_and_ground_state": ["The learned potential PET-MAD, first guess at the structure, which DFT may not use (44 atoms): 15 s on 4 vCPUs (Intel Xeon).", "r²SCAN single point, 2 runs (44 atoms): 21 s (16 k-points, spin-polarised) and 28 s (72 k-points) on 16 vCPUs (AMD EPYC).", "r²SCAN relaxation (44 atoms, 16 k-points, 7 steps): 17 s on 16 vCPUs (AMD EPYC).", "r²SCAN single point with band energies, 2 runs (44 atoms, 16 k-points): 19 s (bands at 19 k-points) and 46 s (bands at 58 k-points) on 16 vCPUs (AMD EPYC).", "Together these used 36 vCPU-minutes."]}}